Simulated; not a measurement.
{"formula": "La2MgPd3Al4", "space_group": "P-4m2", "property": "Bader charges", "method": {"name": "r²SCAN, with Bader's analysis of the density", "program": "our DFT code", "known_error": "In our tests on over 100 crystals, our DFT code's and VASP's mean charges of an element differed by 0.01 e in the median, and by about 0.3 e at most, in perchlorates, where our DFT code's match a calculation with all the electrons."}, "notes": ["Sites are numbered by element in the order of the structure's list, and are given only where an element's atoms differ by 0.05 e or more.", "A Bader charge is not an oxidation state: in a salt it's usually smaller, and in an alloy it also counts how the atoms share the space.", "Our own script averages the atoms' charges, and gives any maximum of the density on a bond between two like atoms of a non-metal or metalloid to those atoms.", "Electrons between the atoms, as in an electride, count as an atom's unless the density has a maximum there."], "structure": {"cell": {"a": 4.331, "c": 10.987}, "sites": [["La", "2g", 0, 0.5, 0.2613], ["Mg", "1a", 0, 0, 0], ["Pd", "1b", 0.5, 0.5, 0], ["Pd", "2g", 0, 0.5, 0.6238], ["Al", "1c", 0.5, 0.5, 0.5], ["Al", "1d", 0, 0, 0.5], ["Al", "2g", 0, 0.5, 0.8531]], "relaxed_in": "r²SCAN", "starting_structure": "a calculated one from the Alexandria database"}, "values": {"mean_charges_e": {"La": 1.5, "Mg": 1.44, "Pd": -2.42, "Al": 0.71}, "charges_of_unlike_sites_e": {"Pd1": -1.97, "Pd2": -2.64, "Al1": 1.35, "Al2": 1.38, "Al3": 0.05}, "mean_basin_volumes_Å3": {"La": 22.9, "Mg": 7.1, "Pd": 31.0, "Al": 15.1}}, "ground_state": {"method": "r²SCAN", "program": "our DFT code", "energy_above_hull_meV_per_atom": 72, "magnetic_order": "none"}, "run_times": {"this_property": ["Our DFT code, r²SCAN single point with Bader charges (10 atoms, 432 k-points): 28 s on 4 vCPUs (AMD EPYC)."]}}